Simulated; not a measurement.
{"formula": "Ca4Al6O13", "space_group": "I-43m", "property": "electronic permittivity and Born charges", "method": {"name": "HSE06 perturbation theory, with the ions held, on the structure from r²SCAN", "program": "dft", "known_error": "In our tests of HSE06 on 19 crystals without moments, the electronic permittivity was typically 2% from the measured one, and at worst 35% too low."}, "notes": ["The indices and the reflectance, at normal incidence, hold well below the gap and above the vibrations, and the polarisability is by Clausius and Mossotti's relation.", "Tensors have x along a and y in the plane of a and b, and a Born tensor is that of the atom at its site's listed position, with a row for each direction of the field. An element's sites are numbered in the structure's order.", "The structure's stability wasn't tested in HSE06.", "The remaining notes are on the crystal's structure and ground state.", "The gap in r²SCAN is typically 20 to 30% too narrow, by our tests."], "caution": "The crystal's structure or ground state is in some doubt; see the notes after the results.", "values": {"electronic_permittivity": 2.5, "refractive_index": 1.58, "principal_refractive_indices": [1.58, 1.58, 1.58], "birefringence": 0.0, "reflectance_below_the_gap": 0.051, "electronic_polarisability_Å3_per_formula_unit": 27.0, "electronic_permittivity_tensor": [[2.5, 0, 0], [0, 2.5, 0], [0, 0, 2.5]], "born_charges_e": [{"site": "Ca", "mean": 2.22, "tensor": [[2.22, 0.03, 0.03], [0.03, 2.22, 0.03], [0.03, 0.03, 2.22]]}, {"site": "Al", "mean": 2.47, "tensor": [[2.56, 0, 0], [0, 2.42, 0.02], [0, -0.02, 2.42]]}, {"site": "O1", "mean": -2.05}, {"site": "O2", "mean": -1.8, "tensor": [[-1.76, 0.48, 0.06], [0.48, -1.76, 0.06], [0.05, 0.05, -1.89]]}]}, "structure": {"cell": {"a": 8.794}, "sites": [["Ca", "8c", 0.1538, 0.1538, 0.1538], ["Al", "12d", 0.25, 0.5, 0], ["O", "2a", 0, 0, 0], ["O", "24g", 0.1396, 0.1396, 0.41]], "relaxed_in": "r²SCAN", "starting_structure": "a calculated one from the Materials Project"}, "ground_state": {"method": "r²SCAN", "program": "dft", "energy_above_hull_meV_per_atom": 38, "magnetic_order": "none"}, "notes_on_the_results": {"notes": ["The remaining notes are on the crystal's structure and ground state.", "Learned potentials relaxed some other structures of this formula and put them higher, and DFT didn't calculate them, so one may still be lower."]}, "run_times": {"this_property": ["HSE06 single point (23 atoms, 2×2×2 k-mesh): 17 s on 16 vCPUs (Intel Xeon).", "HSE06 DFPT permittivity and Born charges with their ground state (23 atoms, 2×2×2 k-mesh): 2.6 min on 16 vCPUs (Intel Xeon).", "Together these used 46 vCPU-minutes."]}}